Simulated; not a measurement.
{"formula": "La6ScGe2S14", "space_group": "P3", "property": "relaxed structure and formation energy", "method": {"name": "r²SCAN", "program": "dft", "known_error": "On compounds other than oxides and halides in our tests, it missed measured formation enthalpies by 0.06 eV per atom and volumes by 1.6% on average. Its competing phases and elements may have used any of our builds. Put on one zero, their energies agreed within 0.13 meV per atom in nine of ten, but about one magnetic run in fifty ended in another state."}, "notes": ["A learned potential took the relaxation's first steps, and DFT finished it. No distortion of lower symmetry was looked for, except any that an order of spins or orbitals brings, so the crystal may be unstable against one.", "The hull is built from a list of measured and predicted phases of these elements, in the same method. Most of those were relaxed by a learned potential and then loosely by DFT, which in a few left the potential's cell as it was.", "In our tests the cohesive energies of 22 transition metals missed by 0.4 eV per atom on average, and a compound carries its elements' errors in proportion.", "The states at the Fermi level are averaged over about 0.1 eV.", "A label such as La1 counts that element's sites, in the structure's order.", "Our list of phases has no other structure of this formula, so none was compared."], "caution": "Some of these results are doubtful; see the notes after them.", "values": {"formation_energy_eV_per_atom": -1.988, "energy_above_hull_meV_per_atom": 21, "cohesive_energy_eV_per_atom": 5.32, "band_gap_eV": 0.0, "states_at_fermi_level_per_eV_per_atom": 0.19, "unenhanced_sommerfeld_coefficient_mJ_per_K2_per_mol_of_atoms": 0.45, "density_g_per_cm3": 4.43, "volume_Å3_per_atom": 23.99, "magnetic_order": "none", "dimensions_of_bonding": 3, "is_polar": true, "nearest_neighbours_Å": {"Ge–S": 2.19, "Sc–S": 2.59, "La–S": 2.91}, "neighbours": {"La1 and La2": "8 S at 2.91 to 3.31 Å", "Sc": "6 S (3 at 2.59 and 3 at 2.61 Å) [ScS₆ octahedron, angles 86 to 95°]", "Ge1": "4 S (1 at 2.23 and 3 at 2.28 Å) [GeS₄ tetrahedron, angles 105 to 114°]", "Ge2": "4 S (1 at 2.19 and 3 at 2.22 Å) [GeS₄ tetrahedron, angles 106 to 113°]", "S1, S2, S4 and S6": "1 Ge at 2.19 to 2.28 Å and 3 La at 2.92 to 3.13 Å", "S3 and S5": "1 Sc at 2.59 to 2.61 Å and 4 La at 2.91 to 3.31 Å"}, "shortest_distances_of_other_pairs_Å": {"La–Sc": 3.61, "La–Ge": 3.72}, "lowest_mixture_of_other_formulas": [{"formula": "La2GeS5", "space_group": "P2_1/c", "share_of_atoms": 0.609, "formation_energy_eV_per_atom": -1.771, "structure_is_from": "the Materials Project"}, {"formula": "LaScS3", "space_group": "Pnma", "share_of_atoms": 0.217, "formation_energy_eV_per_atom": -2.393, "structure_is_from": "the Materials Project"}, {"formula": "La2S3", "space_group": "Pnma", "share_of_atoms": 0.163, "formation_energy_eV_per_atom": -2.517, "structure_is_from": "the Materials Project"}, {"formula": "Ge", "share_of_atoms": 0.011}], "energy_above_that_mixture_meV_per_atom": 21}, "structure": {"cell": {"a": 10.384, "c": 5.908}, "sites": [["La", "3d", 0.131, 0.3652, 0], ["La", "3d", 0.3607, 0.2328, 0.483], ["Sc", "1a", 0, 0, 0.765], ["Ge", "1b", "1/3", "2/3", 0.4218], ["Ge", "1c", "2/3", "1/3", 0.9008], ["S", "1b", "1/3", "2/3", 0.7998], ["S", "1c", "2/3", "1/3", 0.2718], ["S", "3d", 0.0865, 0.2415, 0.5266], ["S", "3d", 0.1042, 0.5869, 0.2677], ["S", "3d", 0.2412, 0.1558, 0.9968], ["S", "3d", 0.5214, 0.1085, 0.7545]], "relaxed_in": "r²SCAN", "before_relaxation": {"source": "a guess, made by putting other elements into another crystal's structure, and relaxing or resizing it with learned potentials", "space_group": "P3", "cell": {"a": 10.437, "c": 5.872}, "sites": [["La", "3d", 0.1226, 0.3619, 0], ["La", "3d", 0.3609, 0.2357, 0.4853], ["Sc", "1a", 0, 0, 0.7566], ["Ge", "1b", "1/3", "2/3", 0.4171], ["Ge", "1c", "2/3", "1/3", 0.9021], ["S", "1b", "1/3", "2/3", 0.7896], ["S", "1c", "2/3", "1/3", 0.2751], ["S", "3d", 0.0835, 0.2405, 0.5222], ["S", "3d", 0.11, 0.5918, 0.266], ["S", "3d", 0.2399, 0.1599, 0.9897], ["S", "3d", 0.5198, 0.109, 0.755]]}}, "notes_on_the_results": {"notes": ["Through its 8 S, each La shares faces with 2 La and 1 Sc, edges with 4 La and 1 Ge, and corners with 6 La, 1 Sc and 2 Ge. Through its 6 S, Sc shares faces with 6 La, and corners with 6 La. Through its 4 S, each Ge shares edges with 3 La, and corners with 6 La.", "The formation energy is relative to double hcp La, hcp Sc (ferromagnetic in r²SCAN, unlike the real metal; the moments lower that metal by about 40 meV per Sc atom), diamond Ge and orthorhombic S₈.", "The relaxed crystal is itself among the listed phases, one built by analogy with a form of La₆CrGe₂S₁₄.", "No lower state came from starting with parallel spins.", "Its Fermi level lies about 0.2 eV above a gap of about 2.1 eV, with 1 electron between them for every 23 atoms. A functional without exact exchange, or a high symmetry, can spread out a carrier that the real crystal traps."]}, "run_times": {"relaxation_and_ground_state": ["The learned potential PET-MAD, first guess at the structure, which DFT may not use (23 atoms): 10 s on 4 vCPUs (AMD EPYC).", "r²SCAN single point (23 atoms, 24 k-points, spin-polarised): 42 s on 4 vCPUs (AMD EPYC).", "r²SCAN single point, 4 runs (23 atoms): from 9 s (72 k-points, light settings) to 27 s (225 k-points) on 16 vCPUs (AMD EPYC), summing to 80 s.", "r²SCAN relaxation (23 atoms, 112 k-points, 8 steps): 41 s on 16 vCPUs (AMD EPYC).", "r²SCAN single point with band energies (23 atoms, 112 k-points, bands at 108 k-points): 74 s on 16 vCPUs (AMD EPYC).", "Together these used 55 vCPU-minutes."]}}